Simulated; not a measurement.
{"formula": "C8H14CuO12", "space_group": "P2_1", "property": "band gap", "method": {"name": "HSE06, without phonons or spin–orbit coupling", "program": "dft", "known_error": "In our tests on nine magnetic oxides of copper, HSE06's gap was always wider than the measured one, by 1.4 eV on average."}, "notes": ["The least direct gap is taken within one spin.", "Excitations within a partly filled d shell can absorb light far below this gap.", "Coordinates of k are in the reciprocal axes of the conventional cell.", "The remaining notes are on the crystal's structure and ground state.", "r²SCAN binds monovalent Cu in oxides too weakly against divalent Cu and the metal, by about 0.1 eV for each Cu atom in our test against measurement. So it makes Cu₂O unstable against CuO and Cu, though the real one is stable.", "r²SCAN+rVV10 can choose the wrong magnetic order, or give one to a crystal that really has none."], "caution": "The crystal's structure or ground state is in some doubt; see the notes after the results.", "structure": {"cell": {"a": 7.529, "b": 10.064, "c": 7.907, "beta": 93.15}, "sites": [["Cu", "2a", 0.2267, 0.0008, 0.2409], ["H", "2a", -0.0078, 0.1595, 0.6437], ["H", "2a", 0.0591, 0.5469, 0.1938], ["H", "2a", 0.059, 0.7408, -0.0113], ["H", "2a", 0.0934, 0.402, 0.8745], ["H", "2a", 0.0763, 0.8695, 0.5654], ["H", "2a", 0.1403, 0.6028, 0.6469], ["H", "2a", 0.2085, 0.4888, 0.5316], ["H", "2a", 0.3101, 0.4993, 0.0237], ["H", "2a", 0.3844, 0.3973, 0.897], ["H", "2a", 0.3864, 0.2685, 0.1713], ["H", "2a", 0.4359, 0.1432, 0.777], ["H", "2a", 0.4415, 0.4412, 0.3882], ["H", "2a", 0.4444, 0.5917, 0.661], ["H", "2a", 0.492, 0.3204, 0.5451], ["C", "2a", 0.0054, 0.1413, 0.7797], ["C", "2a", 0.0863, 0.7516, 0.1257], ["C", "2a", 0.1825, 0.2554, 0.3428], ["C", "2a", 0.1974, 0.1292, 0.8402], ["C", "2a", 0.2879, 0.7451, 0.1549], ["C", "2a", 0.3187, 0.8428, 0.6467], ["C", "2a", 0.3777, 0.2455, 0.3061], ["C", "2a", 0.4938, 0.3406, 0.4098], ["O", "2a", 0.0282, 0.8794, 0.1795], ["O", "2a", 0.0894, 0.1505, 0.3174], ["O", "2a", 0.1206, 0.3631, 0.3904], ["O", "2a", 0.2009, 0.8747, 0.5224], ["O", "2a", 0.2446, 0.1037, 0.9868], ["O", "2a", 0.2469, 0.5611, 0.6072], ["O", "2a", 0.2821, 0.4164, 0.9626], ["O", "2a", 0.2791, 0.8196, 0.7907], ["O", "2a", 0.3112, 0.1506, 0.7224], ["O", "2a", 0.364, 0.6353, 0.148], ["O", "2a", 0.3717, 0.853, 0.1854], ["O", "2a", 0.4237, 0.1092, 0.3356]], "relaxed_in": "r²SCAN+rVV10", "starting_structure": "a measured one from the Crystallography Open Database"}, "values": {"band_gap_eV": 4.6, "gap_type": "indirect, but nearly direct", "valence_top_at": "zone-boundary point k = (0.5, 0, 0)", "conduction_bottom_at": "zone-boundary point k = (0.5, 0.5, −0.5)", "least_direct_gap_eV": 4.61, "least_direct_gap_at": "zone-boundary point k = (0.5, 0, 0)", "sizes_of_the_largest_moments_within_atomic_spheres_μB": {"Cu": 0.78}}, "ground_state": {"method": "r²SCAN+rVV10", "program": "dft", "energy_above_hull_meV_per_atom": 110, "band_gap_eV": 1.87, "magnetic_order": "ferromagnetic", "kind_of_order_is_decided_in_this_method": false}, "notes_on_the_results": {"notes": ["Both edges belong to the minority spin.", "The remaining notes are on the crystal's structure and ground state.", "Its volume ends 6% smaller than in the measured structure from which it began. The calculation leaves out thermal and zero-point expansion.", "The magnetic order is undecided, since the lowest states are too close to rank with confidence. The spins lie 7.1 Å or more apart and hardly couple, so they would be paramagnetic at all but the lowest temperatures."]}, "run_times": {"this_property": ["HSE06 single point with band energies (70 atoms, 12 k-points, bands at 8 k-points, spin-polarised): 2.5 min on 32 vCPUs (Intel Xeon)."]}}